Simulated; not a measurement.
{"material": "amorphous Si₅₀B₂₅K₂₅ oxide", "nominal_atomic_percent": {"B": 10.0, "K": 10.0, "O": 60.0, "Si": 20.0}, "how_its_cells_were_made": "The learned potential PET-MAD-S 1.6 cooled 6 melts of about 100 atoms (starting temperature 3900 to 4500 K) at 110 to 120 K/ps, with its pressure corrected to DFT's, to 45% of their starting temperature, and then to 300 K in a few ps. VASP, in r²SCAN+rVV10 without spin, then relaxed each glass's atoms and volume at 0 K. Springs kept the hot anions from pairing. So fast a quench leaves more disorder than a real glass has, and the composition may really crystallise or unmix.", "cell": "Number 1 of 6. One cell's values scatter about the glass's.", "atoms_in_the_cell": {"B": 10, "K": 10, "O": 60, "Si": 20}, "structure": {"method": "A learned potential's quench, last relaxed in r²SCAN+rVV10 by our DFT code.", "cubic_cell_side_angstrom": 11.286, "positions_angstrom": {"B": [[4.74, 9.29, 5.94], [7.5, 1.38, 4.0], [3.26, 4.88, 1.97], [5.35, 0.18, 9.58], [5.55, 5.43, 1.02], [8.81, 2.39, 9.77], [1.39, 10.12, 2.3], [3.51, 6.57, 8.63], [9.99, 8.78, 11.07], [0.29, 7.23, 3.61]], "K": [[8.67, 5.51, 0.84], [8.12, 10.22, 8.36], [10.02, 1.43, 7.05], [6.29, 2.47, 6.93], [0.43, 4.34, 3.96], [3.78, 0.45, 3.71], [7.34, 0.24, 0.59], [4.26, 8.89, 0.08], [10.79, 0.86, 3.76], [1.2, 9.06, 5.89]], "O": [[2.33, 11.16, 8.51], [11.12, 10.47, 7.82], [8.47, 1.15, 9.61], [4.81, 6.45, 9.05], [6.09, 6.8, 3.95], [9.98, 3.63, 2.15], [7.36, 2.44, 3.1], [3.46, 5.17, 3.32], [5.14, 2.27, 1.58], [0.72, 6.66, 2.38], [4.56, 7.94, 5.84], [0.36, 2.88, 0.21], [8.25, 9.36, 4.35], [0.18, 7.11, 8.82], [8.93, 3.22, 8.58], [6.86, 6.92, 6.45], [8.12, 1.38, 5.15], [5.12, 1.23, 10.47], [5.12, 3.24, 4.02], [9.2, 5.82, 9.33], [9.87, 10.07, 0.19], [3.81, 9.98, 6.65], [1.66, 10.32, 3.56], [0.72, 11.09, 1.53], [0.67, 6.83, 4.77], [4.12, 5.24, 1.01], [0.77, 2.14, 5.69], [6.27, 4.63, 2.01], [1.66, 7.06, 11.09], [6.86, 0.2, 3.46], [2.22, 2.98, 7.85], [8.97, 6.86, 4.87], [2.13, 4.16, 1.64], [3.24, 1.18, 6.33], [8.15, 7.52, 2.49], [5.79, 9.95, 5.32], [4.51, 3.85, 9.05], [4.09, 11.15, 1.26], [9.21, 7.63, 7.43], [5.87, 6.89, 1.28], [0.29, 0.39, 10.21], [5.94, 10.33, 9.84], [2.92, 3.59, 5.38], [6.09, 5.11, 10.98], [6.85, 4.79, 8.54], [10.57, 8.29, 3.4], [2.16, 4.17, 10.21], [2.87, 2.03, 0.28], [4.83, 5.32, 5.64], [2.79, 5.54, 8.11], [10.63, 7.83, 0.51], [8.76, 5.12, 6.84], [9.94, 1.15, 1.03], [9.36, 8.39, 9.9], [6.12, 9.11, 2.79], [1.1, 9.32, 9.91], [9.08, 3.13, 10.93], [1.67, 8.95, 1.56], [2.84, 7.76, 8.84], [4.91, 0.53, 8.23]], "Si": [[6.77, 9.99, 4.01], [6.51, 7.53, 2.58], [5.55, 5.04, 9.48], [9.86, 7.24, 8.87], [8.45, 4.72, 8.39], [4.07, 4.35, 4.57], [9.04, 8.04, 3.77], [0.86, 7.64, 1.11], [3.56, 0.08, 7.49], [2.91, 4.06, 8.81], [8.46, 6.64, 6.36], [0.82, 10.69, 9.01], [1.43, 7.77, 9.64], [1.89, 3.3, 0.27], [2.17, 2.45, 6.29], [10.14, 2.78, 0.85], [5.58, 6.74, 5.47], [4.27, 1.26, 0.58], [6.0, 3.16, 2.61], [10.92, 0.04, 0.37]]}}, "density": {"method": "The volume that VASP's r²SCAN+rVV10 gave after the learned potential's quench.", "known_error": "It was 4% from the measured density (root mean square) in 45 oxide glasses and dense films.", "g_per_cm3": 2.33}, "thermal_conductivity": {"method": "Calculated by the harmonic theory of Allen and Feldman, in r²SCAN+rVV10 without spin, by our plane-wave PAW DFT code. That relaxed the cell's atoms again at its volume, to 0.003 eV/Å, and found its force constants by perturbation theory, at 500 eV and Γ. They were interpolated to 4×4×4 wavevectors, with the long-ranged forces of the Born charges. A mode's diffusivity sums its couplings to the others by the heat flux, and we gave that sum's delta function a Gaussian's standard deviation of 1.4 meV, which is four spacings of the lower half of the modes. The modes have Bose–Einstein statistics, and the structure is frozen at every temperature. Anharmonicity, the long free paths of sound waves, any electrons' heat and a film's interfaces are left out.", "known_error": "It usually reads low, and it failed its check on films. For about 55 bulk oxide glasses at room temperature, it gave a median 0.8 of the measured value, and 0.65 to 1.1 for eight in ten. About a quarter of those were measured as diffusivities, which we multiplied by our own heat capacities. For 19 oxide and nitride films the median was 0.8 too, but that range was 0.5 to 1.6, and it predicted the changes between one laboratory's films no better than assuming none. In–Zn and In–Ga–Zn oxides read 0.45 to 0.75, and no oxide of Hf or Zr could be checked. Other temperatures are nearly unchecked, and the cold values can be much lower still, as Si₃N₄'s was at 100 K.", "at_300_k_w_per_m_k": 0.645, "along_x_y_and_z_at_300_k_w_per_m_k": [0.577, 0.659, 0.699], "by_temperature_w_per_m_k": {"100 K": 0.365, "150 K": 0.473, "200 K": 0.547, "250 K": 0.602, "300 K": 0.645, "400 K": 0.706, "500 K": 0.746, "600 K": 0.773}}, "dielectric_response": {"method": "Perturbation theory in r²SCAN+rVV10 by our DFT code, on a shifted 2×2×2 mesh, with the ions' part from the harmonic modes at Γ. One soft mode can dominate that part in a cell.", "known_error": "These weren't themselves checked against measurements. In 356 oxide cells both constants were a median 2% above those of a method in VASP, whose static constant erred by about 25% against measured oxides. That one was 1.6 to 1.8 times too high for five of nine films with much La or Zr, and only 0.4 to 0.6 of the four highest measured constants, those of Nb₂O₅, SrTa₂O₆, LaLuO₃ and a bismuth borate.", "electronic_dielectric_constant": 2.25, "static_dielectric_constant": 5.24, "mean_born_charges_e": {"B": 2.11, "K": 1.17, "O": -1.59, "Si": 3.14}}, "run_times": ["r²SCAN+rVV10 relaxation, perturbation theory with a field and Allen–Feldman sums in our DFT code (100 atoms): 518 s on 16 vCPUs (AMD EPYC)."]}